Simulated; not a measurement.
{"formula": "Sc4TiIn5", "space_group": "P4/mmm", "property": "magnetic moments under pressure", "method": {"name": "r²SCAN, from cells of slightly less and more volume with the shape and atoms relaxed, at 0 K", "program": "dft", "known_error": "In our tests of r²SCAN on three strongly magnetic metals, the net moment's fall with pressure was within 12% of the measured one in two of them, but three times too small in YFe₂, and in 29 crystals whose d ln m/d ln V was 1 or more, another meta-GGA found no magnetic order in half, and typically differed by a factor of two in the rest."}, "notes": ["The remaining notes are on the crystal's structure and ground state.", "r²SCAN can give a metal moments that are too large, or that the real one lacks, and can choose the wrong order."], "values": {"log_moment_slope_with_log_volume": 0.83, "hydrostatic_bulk_modulus_GPa": 75.7}, "structure": {"cell": {"a": 3.147, "c": 21.839}, "sites": [["Sc", "2g", 0, 0, 0.1959], ["Sc", "2g", 0, 0, 0.3988], ["Ti", "1a", 0, 0, 0], ["In", "1d", 0.5, 0.5, 0.5], ["In", "2h", 0.5, 0.5, 0.0944], ["In", "2h", 0.5, 0.5, 0.2976]], "relaxed_in": "r²SCAN", "starting_structure": "a calculated one from the Alexandria database"}, "ground_state": {"method": "r²SCAN", "program": "dft", "energy_above_hull_meV_per_atom": 10, "magnetic_order": "antiferromagnetic"}, "notes_on_the_results": {"notes": ["With 2% less and more volume (steps of 0.02 in ln V), and the shape and atoms relaxed, in the same magnetic order, the pressure changes by +1.59 and −1.44 GPa, which is a bulk modulus of 75.7 GPa. Each 1% of volume changes a by 0.35% and c by 0.30%.", "The integral of the spin density's size, which is 0.39 μB per atom, changes by −1.64% when squeezed and by +1.67% when stretched, so d ln m/d ln V is 0.83."]}, "run_times": {"this_property": ["r²SCAN relaxation in a fixed cell, 5 runs (20 atoms, 242 k-points, spin-polarised): from 20 s (1 step) to 69 s (3 steps) on 16 vCPUs, summing to 3.5 min."]}}